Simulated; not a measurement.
{"formula": "La3BO3N2", "space_group": "Pnma", "property": "point defect", "of": {"defect": "N on O's site", "site": ["O", "4c", 0.4032, 0.25, 0.4211]}, "method": {"name": "r²SCAN supercell at one k-point, searched from several starting structures in PBEsol, relaxed in VASP, given its energies by single points in our DFT code, corrected for its size, and set against HSE06's band edges", "program": "VASP 6.6.1 for the supercells' structures, with our DFT code for their energies, our DFT code for the band edges and the permittivity, and pydefect 0.10.1 for the correction", "known_error": "This sort of defect wasn't checked systematically, but donors' levels deeper than 0.1 eV were 0.4 eV from measured ones on average, and anion vacancies' 0.6 eV; formation energies were 0.5 eV off for Schottky and Frenkel pairs, nearly all in halides, and a like calculation of neutral oxygen vacancies was 0.8 eV off. All those tests but the oxygen vacancies' had VASP's energies for the supercells, and not our DFT code's. The cells weren't relaxed again in our DFT code, which would usually change the energies only slightly. A capture's relaxation and emission peak are more sensitive to that."}, "notes": ["The remaining notes are on the crystal's structure and ground state.", "The gap in r²SCAN is typically 20 to 30% too narrow, by our tests."], "caution": "Some of these results are doubtful; see the notes after them.", "structure": {"cell": {"a": 12.721, "b": 3.706, "c": 11.029}, "sites": [["La", "4c", 0.1146, 0.25, 0.1101], ["La", "4c", 0.1275, 0.25, 0.7253], ["La", "4c", 0.3844, 0.25, 0.9172], ["B", "4c", 0.2902, 0.25, 0.4181], ["O", "4c", 0.4032, 0.25, 0.4211], ["O", "4c", 0.4464, 0.25, 0.7102], ["O", "4c", 0.4668, 0.25, 0.1102], ["N", "4c", 0.2329, 0.25, 0.5319], ["N", "4c", 0.2384, 0.25, 0.3002]], "relaxed_in": "r²SCAN", "starting_structure": "a calculated one from the Materials Project"}, "values": {"host_band_gap_eV": 2.15, "stable_charges": null, "transition_levels": [{"charges": "0/-1", "above_valence_band_eV": 0.75, "below_conduction_band_eV": 1.4}], "formation_energy_with_fermi_level_at_valence_band_top_eV": {"+1": null, "0": 1.16, "-1": 1.91}, "formation_energy_with_fermi_level_in_mid_gap_eV": 0.84, "growth_for_these_energies": {"favours_the_defect": "most", "chemical_potentials_from_elements_at_0_K_eV": {"N": -1.03, "O": -4.49}, "in_equilibrium_with": ["the phases into which the crystal would decompose, in its place", "N₂ gas at 1000 K and 1 bar", "solid BN from the Materials Project", "solid La₆BO₆N₃ from the Materials Project", "solid LaBN₂ from the Materials Project"]}, "opposite_growth": {"chemical_potentials_from_elements_at_0_K_eV": {"N": -2.24, "O": -5.3}, "in_equilibrium_with": ["the phases into which the crystal would decompose, in its place", "solid BN from the Materials Project", "solid La₆BO₆N₃ from the Materials Project", "solid La₂O₃ from the Materials Project", "solid LaB₆ from the Materials Project"], "adds_to_formation_energy_eV": 0.4}, "unpaired_electrons": {"0": 1, "-1": 0}, "capture_of_a_carrier": {"charge_before": 0, "captures": "electron", "zero_phonon_line_eV": 1.4, "relaxation_energy_eV": 0.76, "mean_phonon_energy_meV": 66, "huang_rhys_factor": 11.6, "classical_barrier_to_nonradiative_capture_eV": 0.13, "emission_peak_if_radiative_eV": 0.64, "emission_width_at_300_K_eV": 0.57}}, "ground_state": {"method": "r²SCAN", "program": "our DFT code", "energy_above_hull_meV_per_atom": 7, "magnetic_order": "none"}, "notes_on_the_results": {"notes": ["Charges from +1 to −1 were calculated, in a supercell of 108 atoms whose images lie 11.0 Å apart. There, at one mean-value k-point, away from Γ, VASP relaxed ten defect structures with PBEsol, and then, with r²SCAN, the best at each charge that the defect held. A relaxation stops, often at its first step in the second functional, once it is predicted to gain under 4 meV more in the first or 8 meV in the second, and that gain is counted. One that runs out of steps may have up to 50 meV left. The size correction (after Kumagai and Oba) uses a static permittivity of 23 to 28 by axis. Of three sites it is on the one that is lowest at a charge of −1, by 0.76 and 1.07 eV in PBEsol. Its other charges were started only there, and on another site its levels may differ.", "Aligned by the mean electrostatic potential, HSE06's valence-band top lies 0.52 eV below r²SCAN's, and its conduction-band bottom 0.13 eV above r²SCAN's, whose gap is 1.50 eV with the supercell's settings. Unless it is said below, a deep level stays put while those edges move, so its depth changes by that edge's shift.", "The formation energies and levels are from single points in our DFT code with r²SCAN, at the same k-point, on the structures that VASP relaxed: the perfect cell's and the defect's at charges of +1, 0 and −1, and also as the trapped hole distorts it. The elements' energies are our DFT code's too, as the chemical potentials are. The structures, the spins, the orbitals that decide which states count and the relaxation that follows a capture are VASP's. So are r²SCAN's own gap and band edges above.", "At a charge of −1, it has 1 B at 1.46 Å, where O had 1 B at 1.44 Å. At a charge of 0, with one unpaired electron and 80% of the atoms' spin on two N, it has 1 B at 1.45 Å, where O had 1 B at 1.44 Å.", "These energies put the crystal 7 meV per atom above its competing phases of other formulas, which is within the functional's error, so it is taken as level with them, which narrows the chemical potentials' range or fixes them.", "At a charge of 0 the defect can capture an electron from the conduction-band bottom, which frees 1.40 eV. The atoms then move, by 2.3 amu^½ Å in mass-weighted distance, and give 0.76 eV to phonons, so the emission peaks at 0.64 eV. Of that relaxation, 0.25 eV is the correction for the cell's size, mostly for the ions' polarisation beyond it. The motion and its forces are only those within the cell. By the forces that set off that motion, the phonons' mean energy is 66 meV, and so the Huang–Rhys factor is 12. That makes the band 0.53 eV wide at half its height in the cold, and 0.57 eV at 300 K. The two states' parabolas cross 0.13 eV up, which is the classical barrier to capture without light. Any error in HSE06's gap passes into these energies. Stiff modes rule the phonons' mean energy, so the Huang–Rhys factor is a lower bound. In our tests in GaN, this method's emission peaks were 0.15 to 0.9 eV too low.", "Much of the conduction-band bottom lies on La, whose 4f levels r²SCAN misplaces, so the defect's levels are less sure than usual.", "N₂ and O₂ are taken as no richer than at 1000 K and 1 bar, and all else is at 0 K. With the Fermi level less than 0.24 eV below the conduction-band bottom its energy is below zero, so it would form until it had pushed the Fermi level back.", "At a charge of +1, where it isn't stable, the last carriers may be the band's own, which only so small a cell holds near the defect. Only the nearest neighbours are listed, so longer bonds may be left out.", "With two or more holes, this defect may have a lower structure than the search found, since the atoms around it can then bond or move in more ways than were tried. So the values that this is likeliest to change aren't given, and the others are for the structures that were found."]}, "run_times": {"this_property": ["Our DFT code, r²SCAN single point (36 atoms, 20 k-points): 28 s on 4 vCPUs (AMD EPYC).", "Our DFT code, HSE06 single point (36 atoms, 32 k-points): 4.6 min on 32 vCPUs (AMD EPYC).", "Our DFT code, r²SCAN single point with band energies (36 atoms, 48 k-points, bands at 4 k-points): 15 s on 16 vCPUs (AMD EPYC).", "Our DFT code, r²SCAN DFPT Γ-point phonons, permittivity and Born charges with their ground state (36 atoms, 60 k-points, further k-points of its own for the field's response): 5.7 min on 16 vCPUs (AMD EPYC).", "pydefect, finite-size charge corrections, 19 runs: 2 to 8 s each on 4 vCPUs, summing to 63 s.", "Our DFT code, r²SCAN single point, 5 runs (108 atoms, 1 k-point): from 2.1 min to 2.8 min (charged cell) on 4 vCPUs (Intel Xeon), summing to 12 min.", "Our DFT code, r²SCAN single point with band energies (36 atoms, 48 k-points, bands at 13 k-points): 1.8 min on 4 vCPUs (Intel Xeon).", "Its runs, timed or not, include those on the perfect crystal, and any on an element, but not those behind its hull of competing phases."]}}